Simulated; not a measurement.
{"formula": "RbCuCdSe2", "space_group": "Cmme", "property": "electric field gradients and quadrupole couplings", "method": {"name": "r²SCAN+rVV10", "program": "dft", "known_error": "In our tests on 74 crystals, 83 quadrupole couplings of various elements lay typically 10% from the measured ones, and within 25% four times in five, though small ones can be far off."}, "notes": ["The gradients are for atoms at rest. Vzz is the tensor's principal value of largest size. A coupling is the size of eQVzz/h, for the isotope's tabulated quadrupole moment Q (Stone, IAEA, INDC(NDS)-0833, 2021).", "The remaining notes are on the crystal's structure and ground state.", "r²SCAN+rVV10 puts Cu's and Ag's filled d levels too high, so such a compound's gap is typically 0.6 to 1.1 eV too narrow, and can close."], "values": {"sites": {"Rb": {"Vzz_1e21_V_per_m2": 1.83, "asymmetry": 0.47, "isotope": "87Rb", "quadrupole_coupling_size_MHz": 5.92, "highest_NQR_line_MHz": 3.07}, "Cu": {"Vzz_1e21_V_per_m2": -9.79, "asymmetry": 0.36, "Vzz_axis": "towards a neighbouring Se", "isotope": "63Cu", "quadrupole_coupling_size_MHz": 52.1, "highest_NQR_line_MHz": 26.6}, "Cd": {"Vzz_1e21_V_per_m2": 2.95, "asymmetry": 0.75}, "Se": {"Vzz_1e21_V_per_m2": 7.02, "asymmetry": 0.09}}}, "structure": {"cell": {"a": 6.465, "b": 14.333, "c": 5.856}, "sites": [["Rb", "4g", 0, 0.25, 0.2426], ["Cu", "4c", 0, 0, 0], ["Cd", "4b", 0.25, 0, 0.5], ["Se", "8m", 0, 0.1153, 0.7377]], "relaxed_in": "r²SCAN+rVV10", "starting_structure": "a calculated one from the Alexandria database"}, "ground_state": {"method": "r²SCAN+rVV10", "program": "dft", "energy_above_hull_meV_per_atom": 41, "magnetic_order": "none"}, "notes_on_the_results": {"notes": ["By Löwdin's projections, Cu's d orbitals hold 9.81 electrons, and dxy + dx²−y² − (dxz + dyz)/2 − dz² is +0.14, with z along the axis of Vzz. These counts move charge from anions to cations, so they compare only between sites with like neighbours, and to about 0.03 electron. A positive imbalance makes Vzz more positive, but uneven p orbitals, which aren't counted, often outweigh it.", "The remaining notes are on the crystal's structure and ground state.", "The crystal's relaxation began in space group P2/c with 10 atoms in the primitive cell, and ended within 0.03 Å of the higher symmetry of space group Cmme."]}, "run_times": {"this_property": ["r²SCAN+rVV10 single point with electric field gradients (10 atoms, 150 k-points): 15 s on 16 vCPUs (Intel Xeon).", "r²SCAN+rVV10 single point (10 atoms, 150 k-points): 19 s on 16 vCPUs (Intel Xeon).", "Together these used 9.1 vCPU-minutes."]}}